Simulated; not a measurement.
{"material": "amorphous SiO₂/largely crystalline HfO₂ with an oxide layer of 50% Ba and 50% La, at 3.6×10¹⁴ cations/cm²", "family": "thinner and thicker dipole layers between amorphous silica and largely crystalline hafnia", "design": {"dopant": "La", "codopant": "Ba", "share": 50, "cations": 4}, "added_cations_1e14_per_cm2": {"Ba": 1.81, "La": 1.81}, "method": "Learned potentials made this structure. NEP89 quenched the two films, and PET-MAD relaxed them, and then, with every mass set to 25 u, melted the middle of the stack at 5000 K, held it at 3200 K for 4.5 ps, cooled it to 1400 K in 9 ps and then to 100 K, and relaxed it. r²SCAN at 500 eV (PAW, Γ point, dipole correction) then relaxed it for up to 12 steps, towards 0.12 eV/Å. Atoms tagged 0 stayed where the potentials put them, and those tagged 2 moved as one body. The undoped stacks' and crystalline oxides' values were calculated beforehand in the DFT code, with the same PAW files. A threshold shift is the vacuum step of a blank, which is the same stack with a layer of HfO₂, less this stack's. The blank's layer has as many cations as this one. What HSE06 adds to the blank is taken from a blank with eight. No cell was tested for whether bonds still join the silica to the hafnia.", "check_against_measurements": "At this dose the method failed its check. With La, Al and Y, mean shifts from the blank were 0.165 V off, where predicting no shift gives 0.166, though the three came out in the measured order. From the stack with no layer, which wasn't the check's zero, they were 0.05 V off. The measured values were interpolated or scaled from other doses, and the other elements and quantities are unchecked at this one. No measured shift was compared for Ba. Measured with La alone, in other stacks: −55 mV for each 10¹⁴/cm² (Suarez-Segovia et al., IEEE Electron Device Letters), and −0.35 V from a cap of unknown dose (Sato et al., VLSI Symposium 2008).", "limits": "There is no silicon channel, gate metal or fixed charge, and the layer was put at the interface by hand. The potentials have no explicit long-range electrostatics. PET-MAD's energies favour large dipoles more than r²SCAN's do, so it probably exaggerates differences between layers. The slab's free faces can set its gap. The melt's height is fixed by an assumed volume for each oxide, which the added thickness mostly repeats.", "note": "This is one small glass. Its step scatters from glass to glass by 0.6 to 1.2 V, depending on the layer, so only the mean of many is a prediction. A state's shares are as the DFT code divides it among the atoms, and another division would give other shares.", "zero_of_the_shifts": "The blank only adds HfO₂ to HfO₂, which should shift nothing, yet its vacuum step lies 0.21 ± 0.05 V from that of the stack with no layer, for an unknown cause. So the zero of these shifts is unsure by about that much, and those from the blank were mostly more negative than the measured ones.", "threshold_shift_of_all_cells_V": {"mean": -0.642, "standard_error": 0.069, "cells": 128, "mean_from_the_stack_with_no_layer": -0.429}, "r2SCAN": {"vacuum_step_hafnia_less_silica_eV": -1.943, "slab_gap_eV": 3.976, "highest_filled_state_shares": {"Si": 0.02, "O": 0.95, "Hf": 0.01, "La": 0.02, "Ba": 0.0}, "lowest_empty_state_shares": {"Si": 0.0, "O": 0.39, "Hf": 0.61, "La": 0.0, "Ba": 0.0}, "threshold_shift_V": 0.876, "largest_force_left_eV_per_angstrom": 1.757, "dopants": {"Ba": {"effective_coordination_number": 5.63, "oxygen_bond_angstrom": 2.708, "share_of_its_oxygens_on_Si": 0.27, "share_of_its_oxygens_on_Hf": 0.82}, "La": {"effective_coordination_number": 4.34, "oxygen_bond_angstrom": 2.338, "share_of_its_oxygens_on_Si": 0.78, "share_of_its_oxygens_on_Hf": 0.33}}, "Si_O_Si_bridges": 43, "oxygens_on_one_Si": 10, "O_O_bonds": 0}, "structure_from_the_learned_potentials": {"cell_angstrom": [10.5, 10.5, 28.0], "elements": "Si Si Si O O Si O Si O O O O O Si O Si O Si O O O Si O O Si O O O O O Si Si Si O Si Si O Si O O O O Si O Si O O O O O Si Si O O O Si Si O O O Si O O Si O O O O O O O O Hf O O O Hf O O O O O O O O O O O Hf Hf O O O O Hf O Hf Hf Hf Hf Hf O O O O Hf O Hf O Hf Hf O O O O Hf O O Hf O Hf Hf Hf O O Hf Hf O Hf Hf O O O O Hf O O O O O O O O O O La La O Ba O O O Ba", "tags": "100000100111101010100010000011111100110000011010001111111110111101101000122212212212222111111221112121211212122211211122211221112212212111221221111111111", "positions_angstrom": [[2.904, 5.822, 11.384], [4.351, 6.326, 8.748], [2.448, 8.462, 7.9], [2.838, 4.144, 6.059], [7.627, 9.33, 5.202], [5.653, 1.527, 7.649], [9.398, 9.761, 11.634], [7.677, 0.293, 5.896], [6.146, 0.677, 6.33], [2.001, 1.493, 11.833], [1.724, 4.731, 14.133], [4.008, 6.332, 10.316], [2.209, 6.956, 12.233], [7.079, 5.138, 6.002], [8.838, 1.077, 9.688], [1.261, 4.443, 6.309], [0.582, 2.801, 10.037], [0.442, 7.311, 6.25], [5.211, 0.691, 8.966], [1.574, 8.473, 6.516], [0.241, 3.421, 5.508], [9.214, 2.897, 5.824], [9.147, 4.894, 15.096], [8.537, 1.519, 5.165], [8.112, 7.9, 5.832], [5.745, 7.101, 8.59], [7.882, 7.853, 7.453], [10.353, 6.924, 7.701], [9.659, 4.734, 9.854], [9.968, 0.826, 13.575], [10.488, 7.802, 9.097], [9.684, 10.283, 10.143], [9.099, 5.971, 10.741], [10.269, 7.062, 10.508], [7.291, 6.694, 8.442], [4.309, 4.074, 6.738], [3.516, 10.076, 10.878], [2.628, 0.013, 12.178], [3.362, 9.729, 8.247], [4.557, 2.524, 7.05], [8.149, 4.062, 5.44], [8.451, 0.153, 7.314], [8.473, 1.536, 8.182], [9.49, 9.063, 9.115], [3.745, 0.246, 9.41], [7.405, 5.312, 7.594], [1.505, 8.295, 9.184], [3.285, 7.091, 7.814], [7.002, 2.208, 8.252], [9.685, 7.836, 5.397], [3.26, 4.288, 13.912], [10.26, 9.811, 13.024], [7.81, 6.557, 9.95], [1.8, 4.973, 10.485], [10.024, 8.609, 14.043], [3.623, 1.307, 14.532], [8.43, 1.391, 13.976], [0.736, 0.222, 9.993], [2.267, 8.432, 18.228], [4.376, 4.826, 8.172], [1.536, 1.579, 10.279], [8.849, 5.596, 12.263], [2.834, 1.594, 9.334], [0.68, 4.317, 9.503], [0.984, 4.418, 7.929], [8.203, 2.709, 13.094], [1.374, 9.611, 12.657], [9.368, 2.627, 7.422], [3.621, 0.102, 13.436], [7.318, 6.586, 5.267], [1.026, 5.926, 5.672], [5.529, 4.662, 5.812], [0.953, 9.897, 18.682], [3.831, 6.4, 21.012], [6.318, 1.153, 22.771], [3.831, 9.899, 21.014], [6.568, 2.76, 18.761], [6.361, 6.4, 20.814], [1.114, 6.396, 20.836], [10.388, 1.215, 19.21], [6.317, 4.651, 22.769], [3.519, 1.146, 22.832], [3.032, 6.03, 17.944], [8.758, 8.147, 22.835], [1.073, 4.646, 22.792], [6.318, 8.156, 22.764], [9.088, 2.893, 21.02], [5.128, 1.167, 19.126], [6.439, 9.876, 18.643], [3.951, 7.913, 17.267], [5.116, 8.131, 19.171], [0.361, 6.256, 16.882], [5.406, 2.877, 17.131], [6.36, 9.907, 20.81], [2.37, 6.397, 22.415], [7.457, 10.255, 16.758], [1.196, 6.562, 18.644], [9.552, 4.61, 17.006], [10.205, 1.144, 21.315], [9.058, 1.269, 17.343], [7.611, 9.898, 22.399], [10.288, 10.168, 17.124], [1.115, 9.898, 20.834], [2.618, 1.182, 15.776], [5.454, 6.443, 17.084], [2.37, 2.895, 22.415], [0.306, 4.646, 19.051], [10.202, 4.644, 21.317], [7.625, 8.307, 18.673], [7.611, 6.397, 22.402], [2.37, 9.897, 22.416], [9.087, 9.895, 21.018], [4.219, 4.785, 15.148], [2.366, 0.885, 18.52], [6.362, 2.896, 20.812], [1.262, 2.733, 18.688], [5.504, 4.646, 19.083], [7.672, 1.004, 18.89], [7.61, 2.894, 22.401], [3.518, 8.147, 22.831], [4.949, 4.649, 21.296], [4.345, 4.668, 17.205], [6.639, 6.58, 18.739], [1.115, 2.891, 20.833], [3.833, 2.898, 21.016], [6.244, 9.935, 15.236], [3.956, 1.339, 17.308], [6.524, 8.063, 14.928], [4.948, 8.151, 21.293], [4.95, 1.149, 21.295], [2.986, 3.257, 17.791], [1.074, 8.148, 22.792], [8.757, 4.644, 22.833], [5.036, 1.129, 15.293], [10.204, 8.147, 21.317], [3.234, 7.968, 15.486], [8.604, 1.855, 15.509], [10.459, 8.114, 19.212], [1.074, 1.148, 22.792], [8.76, 1.143, 22.834], [8.249, 3.228, 17.875], [9.088, 6.396, 21.023], [3.517, 4.648, 22.83], [8.152, 5.83, 17.748], [4.883, 9.817, 17.155], [10.101, 3.865, 13.295], [1.517, 7.256, 14.313], [3.477, 2.697, 13.75], [8.942, 8.067, 16.378], [3.773, 4.9, 12.465], [0.131, 2.789, 17.073], [7.388, 0.179, 13.822], [6.727, 5.713, 14.024]]}, "structure_after_r2SCAN": {"cell_angstrom": [10.5, 10.5, 28.0], "elements": "Si Si Si O O Si O Si O O O O O Si O Si O Si O O O Si O O Si O O O O O Si Si Si O Si Si O Si O O O O Si O Si O O O O O Si Si O O O Si Si O O O Si O O Si O O O O O O O O Hf O O O Hf O O O O O O O O O O O Hf Hf O O O O Hf O Hf Hf Hf Hf Hf O O O O Hf O Hf O Hf Hf O O O O Hf O O Hf O Hf Hf Hf O O Hf Hf O Hf Hf O O O O Hf O O O O O O O O O O La La O Ba O O O Ba", "tags": "100000100111101010100010000011111100110000011010001111111110111101101000122212212212222111111221112121211212122211211122211221112212212111221221111111111", "positions_angstrom": [[2.915, 5.756, 11.382], [4.351, 6.326, 8.748], [2.448, 8.462, 7.9], [2.838, 4.144, 6.059], [7.627, 9.33, 5.202], [5.653, 1.527, 7.649], [9.579, 9.804, 11.676], [7.677, 0.293, 5.896], [6.146, 0.677, 6.33], [2.062, 1.489, 11.779], [1.85, 5.069, 14.348], [4.019, 6.27, 10.317], [2.358, 6.961, 12.241], [7.079, 5.138, 6.002], [8.864, 1.058, 9.681], [1.261, 4.443, 6.309], [0.634, 2.764, 9.894], [0.442, 7.311, 6.25], [5.283, 0.624, 8.939], [1.574, 8.473, 6.516], [0.241, 3.421, 5.508], [9.214, 2.897, 5.824], [9.135, 5.452, 15.336], [8.537, 1.519, 5.165], [8.112, 7.9, 5.832], [5.745, 7.101, 8.59], [7.882, 7.853, 7.453], [10.353, 6.924, 7.701], [9.641, 4.7, 9.889], [10.336, 0.319, 13.939], [10.492, 7.782, 9.111], [9.753, 10.295, 10.139], [9.068, 5.952, 10.743], [10.268, 7.022, 10.516], [7.291, 6.694, 8.442], [4.309, 4.074, 6.738], [3.707, 10.107, 10.902], [2.777, 0.08, 12.155], [3.362, 9.729, 8.247], [4.557, 2.524, 7.05], [8.149, 4.062, 5.44], [8.451, 0.153, 7.314], [8.473, 1.536, 8.182], [9.494, 9.044, 9.162], [3.813, 0.234, 9.399], [7.405, 5.312, 7.594], [1.511, 8.275, 9.188], [3.285, 7.091, 7.814], [7.002, 2.208, 8.252], [9.685, 7.836, 5.397], [3.292, 4.415, 14.003], [10.538, 9.552, 12.956], [7.814, 6.573, 9.937], [1.756, 4.976, 10.512], [10.372, 8.256, 13.858], [3.626, 1.399, 14.658], [9.202, 1.447, 13.86], [0.801, 0.212, 9.921], [2.695, 8.923, 17.997], [4.376, 4.826, 8.172], [1.584, 1.575, 10.229], [8.677, 5.656, 12.257], [2.921, 1.584, 9.332], [0.663, 4.307, 9.502], [0.984, 4.418, 7.929], [9.496, 2.433, 12.646], [1.636, 9.51, 12.554], [9.368, 2.627, 7.422], [3.686, 0.288, 13.471], [7.318, 6.586, 5.267], [1.026, 5.926, 5.672], [5.529, 4.662, 5.812], [1.427, 10.395, 18.606], [4.302, 6.895, 20.97], [6.789, 1.648, 22.729], [4.302, 10.394, 20.971], [6.985, 3.23, 18.708], [6.831, 6.895, 20.772], [1.584, 6.891, 20.793], [10.819, 1.716, 19.142], [6.788, 5.146, 22.726], [3.989, 1.641, 22.789], [3.499, 6.506, 17.889], [9.228, 8.642, 22.792], [1.543, 5.141, 22.749], [6.789, 8.651, 22.722], [9.558, 3.388, 20.977], [5.575, 1.646, 19.094], [6.926, 10.386, 18.597], [4.452, 8.366, 17.171], [5.554, 8.601, 19.119], [0.787, 6.757, 16.843], [5.809, 3.288, 17.082], [6.83, 10.402, 20.768], [2.84, 6.892, 22.372], [7.9, 10.917, 16.677], [1.665, 7.074, 18.584], [9.916, 5.139, 17.103], [10.676, 1.639, 21.272], [9.508, 1.78, 17.237], [8.081, 10.393, 22.357], [10.702, 10.649, 17.099], [1.585, 10.393, 20.791], [2.902, 0.987, 16.045], [5.941, 6.804, 16.974], [2.84, 3.39, 22.372], [0.79, 5.149, 19.037], [10.673, 5.139, 21.275], [8.023, 8.786, 18.506], [8.081, 6.892, 22.359], [2.84, 10.392, 22.373], [9.558, 10.39, 20.975], [4.416, 4.992, 15.068], [2.834, 1.412, 18.675], [6.833, 3.391, 20.769], [1.684, 3.226, 18.661], [5.896, 5.103, 19.036], [8.139, 1.513, 18.866], [8.081, 3.389, 22.358], [3.988, 8.642, 22.788], [5.42, 5.144, 21.253], [4.74, 5.072, 17.124], [7.037, 7.043, 18.704], [1.586, 3.386, 20.79], [4.304, 3.393, 20.973], [6.616, 10.57, 15.215], [4.345, 1.755, 17.349], [6.925, 8.696, 15.052], [5.419, 8.646, 21.251], [5.421, 1.644, 21.252], [3.359, 3.677, 17.633], [1.544, 8.643, 22.749], [9.227, 5.139, 22.79], [5.162, 1.568, 15.169], [10.674, 8.642, 21.274], [3.912, 8.321, 15.355], [9.364, 2.316, 15.239], [10.958, 8.629, 19.178], [1.545, 1.644, 22.749], [9.231, 1.638, 22.791], [8.568, 3.663, 17.647], [9.558, 6.891, 20.98], [3.987, 5.143, 22.787], [8.7, 6.261, 18.143], [5.368, 10.304, 17.148], [10.152, 4.374, 13.564], [2.046, 7.442, 14.39], [3.063, 2.804, 14.086], [9.369, 8.585, 16.266], [3.696, 4.757, 12.454], [0.532, 3.336, 17.061], [7.821, 0.69, 13.818], [6.8, 6.43, 14.121]]}, "run_times": ["melt and quench of 2 cells with the learned potential PET-MAD, 64 runs (153 atoms): 1,863 to 4,908 s each on 4 vCPUs (AMD EPYC, Intel Xeon).", "r²SCAN relaxation, 128 runs (153 atoms): 119 to 816 s each on 16 vCPUs (AMD EPYC, Intel Xeon).", "HSE06 single point, 4 runs (153 atoms): 329 to 444 s each on 16 vCPUs (AMD EPYC)."]}